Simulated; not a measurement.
{"step": "Ti(N(CH3)2)Cl2* → Ti(N(CH3)2)Cl* + Cl*", "face": "C49-TiSi₂(021)", "about": "Part of a network of reactions for the thermal atomic layer deposition of TiSi2 on itself. The slab was cut from the crystal at rev-vdW-DF2's lattice (a = 3.537, b = 13.585, c = 3.572 Å), and is 8.6 Å thick, with its lowest 56% of atoms held and Si outermost. In rev-vdW-DF2 it had the lowest surface energy, by only 0.1%, of 34 endings of 9 low-index faces that aren't polar, each in its smallest cell, at chemical potentials midway between those of the film's equilibria with its two neighbouring solids. In rev-vdW-DF2's tests of this slab with Cl, CO and an adatom, a finer k-mesh than the energies' moved an energy of adsorption by up to 0.010 eV (0.7%), a wider cell (where the site was the same) by 0.01 eV (0.8%), and more held layers by 0.04 eV (3.3%), where the percentages are of those energies' mean size. By rev-vdW-DF2's static energies this ending would take up more Si even at the film's Si-poor limit, so a lone fragment here binds to a face that would probably be partly covered. The solid TiSi2 of a cycle's reactions is the usual form, against which this one's static energy is -0.015 eV an atom in rev-vdW-DF2. The film is taken to be this form of the crystal, though it may grow in another, or be amorphous.", "method": "Plane-wave PAW DFT in our DFT code. rev-vdW-DF2 made the structures and vibrations, from starts that learned potentials proposed, and r²SCAN+rVV10, optB88-vdW and RPBE are single points on those structures. optB88-vdW is close kin to rev-vdW-DF2, so their agreement shows little, and RPBE has no dispersion, so it binds large fragments too weakly. A star marks what is adsorbed. Each fragment is alone in its cell on a clean face, where a film that grows is crowded and rough. Energies are electronic, with no zero-point energy unless they say so. The slab is Ti30Si60, with its lowest 50 atoms held, in a cell of 1.36 nm² by 25 Å, with a dipole correction. Its k-mesh is 2×2 shifted for structures and 3×3 for energies, which are extrapolated from a Gaussian smearing of 0.2 eV. Each energy had a search for lower electronic states. rev-vdW-DF2's also tested for a magnet, and the other methods have spin only where it found one. Wavenumbers are with the slab held still, so by the reduced mass the stretch of a bond to one of its atoms is too low, by up to about half where that atom is much the lighter. Reactants and products are each at their lowest found, and apart, from runs that aren't among those timed here. Atoms count as bonded within 1.22 times the sum of their covalent radii plus 0.1 Å, and hollows of different stacking aren't told apart.", "search": "The learned potential PET-MAD began 18 scans and 40 guesses with the bonds half made, and refined the lowest, which it also tried at 24 other places. Another learned potential climbed from 32 copies of the lowest tops. DFT tried 4 of the lowest paths, and a lower one may exist. Moves between sites and conformers are taken to be faster than the step. One calculator jumped between all these structures, which is the likely cause of any warning on its trajectory's energy.", "known_errors": ["Against 15 barriers of small molecules on Ru, Rh, Ir and NiAl, derived from measurements (three are those of functionals that match molecular beams, one of them RPBE), the mean absolute error was 0.41 eV (46% of the mean size) in rev-vdW-DF2, 0.50 (55%) in r²SCAN+rVV10, 0.35 (39%) in optB88-vdW and 0.16 (18%) in RPBE. On average rev-vdW-DF2 put the 7 from the gas 0.56 eV (77%) too low, the 5 splittings on the surface 0.29 eV (31%) too low and the 3 recombinations 0.28 eV (22%) too high. In rev-vdW-DF2, 29 differences between them of over 0.2 eV (0.87 on average) were 58% off, and 86% had the right sign. So rev-vdW-DF2 missed our pass mark (0.2 eV and 25%, with differences under 50% off and 85% right in sign). RPBE met it. Trends between faces are barely tested. No measured case had a halogen, a precursor or a large ligand, or was on Mo or a silicide.", "In all 26 whole reactions that were checked against tabulated enthalpies (of metal halides, carbonyls and RuO₄), all four methods put the way from the gaseous precursor to the film too far uphill, by a mean 1.6 to 1.9 eV a molecule (47% to 57% of the mean size). Their spread doesn't show this error, and how it's shared among the steps is unknown.", "A random 162 steps were searched again on PET-MAD alone, about three times as hard and from another seed. In rev-vdW-DF2 its top was over 0.1 eV lower (about 14% of a typical barrier) in 24, and that much higher in 11. Only 10 of the lower ones were converged saddles that lead to the products, and those were at most 0.5 eV lower.", "As a test of the program alone, VASP made r²SCAN+rVV10 single points on the same structures for 1099 steps of smaller fragments without spin. Its barriers differed from our DFT code's by a mean 0.004 eV (0.6% of their mean size), and by at most 0.03."], "outcome": "The top is a saddle that was converged on DFT's forces, with a negative curvature along its mode. DFT relaxations from its two sides gave the structures before and after it. Those could stop at 0.05 eV/Å, so either may be a shelf and no true minimum.", "top_above_the_reactants_eV": {"rev-vdW-DF2": 0.13, "r²SCAN+rVV10": 0.13, "optB88-vdW": 0.22, "RPBE": 0.33, "range": "0.20 eV, 99% of their mean size (0.09 eV without RPBE)"}, "reaction_energy_eV": {"rev-vdW-DF2": -0.6, "r²SCAN+rVV10": -0.66, "optB88-vdW": -0.46, "RPBE": -0.24, "range": "0.42 eV, 86% of their mean size (0.20 eV without RPBE)", "signs": "agree"}, "rates": {"about": "By transition-state theory, at kT/h over the highest in free energy of the top and the two sides, with no tunnelling, diffusion or count of equivalent paths. Where two fragments meet, a constant is per site, and is to be multiplied by both coverages. The adsorbate's atoms vibrate harmonically on a rigid slab, with imaginary modes and those under 50 cm⁻¹ raised to that, which understates the entropy of what is loosely bound.", "°C": [200, 300, 400], "forward": {"rev-vdW-DF2_zero_point_change_to_the_top_eV": -0.01, "rev-vdW-DF2_prefactor_over_the_top_at_300_°C_per_s": "9.4e+11", "log10_rate_constant_per_s": {"rev-vdW-DF2": [10.7, 10.9, 11.1], "r²SCAN+rVV10": [10.7, 10.9, 11.1], "optB88-vdW": [9.8, 10.2, 10.4], "RPBE": [8.5, 9.1, 9.6], "range": [2.2, 1.8, 1.5], "range_without_RPBE": [0.9, 0.7, 0.7]}}, "backward": {"rev-vdW-DF2_zero_point_change_to_the_top_eV": -0.01, "rev-vdW-DF2_prefactor_over_the_top_at_300_°C_per_s": "4.4e+12", "log10_rate_constant_per_s": {"rev-vdW-DF2": [5.0, 6.3, 7.3], "r²SCAN+rVV10": [4.4, 5.8, 6.9], "optB88-vdW": [5.6, 6.8, 7.7], "RPBE": [6.6, 7.7, 8.4], "range": [2.2, 1.9, 1.5], "range_without_RPBE": [1.2, 1.0, 0.8]}}}, "in_rev-vdW-DF2": {"apart": {"Ti(N(CH3)2)Cl2*": "Ti to 2 Si; N to 1 Si", "Ti(N(CH3)2)Cl*": "Ti to 4 Si and 2 Ti; N to 1 Si", "Cl*": "Cl to 1 Si and 1 Ti"}, "along_the_path": {"before": {"eV_against_the_top_on_the_structures_mesh": -0.01, "parting_Ti1–Cl11_Å": 2.59, "bonded": "Ti to 4 Si and 2 Ti; N to 1 Si; Cl to 1 Si"}, "top": {"eV_against_the_top_on_the_structures_mesh": 0.0, "parting_Ti1–Cl11_Å": 2.88, "bonded": "Ti to 4 Si and 2 Ti; N to 1 Si; Cl to 1 Si"}, "after": {"eV_against_the_top_on_the_structures_mesh": -0.2, "parting_Ti1–Cl11_Å": 3.93, "bonded": "Ti to 4 Si and 2 Ti; N to 1 Si; Cl to 1 Si"}}, "at_the_top": {"bonds_to_the_slab_Å": {"Ti1–Si(s)": [2.56, 2.77, 2.81, 2.89], "Ti1–Ti(s)": [2.89, 3.1], "N6–Si(s)": [1.85], "Cl11–Si(s)": [2.2]}, "own_bonds_Å": {"Ti1–N6": 2.18, "C2–N6": 1.48, "N6–C7": 1.48, "Ti1–Cl11": 2.88, "Ti1–Cl12": 2.27}, "bader_charge_e": -0.56, "bader_charges_e": {"Ti1": 1.43, "C2": 0.29, "N6": -1.41, "C7": 0.27, "Cl11": -0.71, "Cl12": -0.58}, "work_function_eV": {"clean": 4.95, "with_it": 4.87}, "d_band_centre_of_the_bonded_atoms_when_clean_eV": 1.01, "largest_move_of_a_slab_atom_Å": 0.17, "wavenumbers_cm-1": "48i 51 63 88 100 124 141 155 185 205 239 264 270 272 299 374 428 502 876 1003 1067 1098 1125 1198 1381 1407 1414 1421 1433 1439 2899 2907 2972 2997 3000 3029", "structure_Å": "Ti1 0.00 0.00 0.98; C2 -2.66 -0.92 2.35; H3 -2.21 -0.88 3.35; H4 -2.42 -1.90 1.90; H5 -3.76 -0.82 2.43; N6 -2.11 0.17 1.52; C7 -2.30 1.46 2.23; H8 -1.86 2.29 1.66; H9 -3.38 1.67 2.36; H10 -1.82 1.41 3.22; Cl11 1.39 2.16 2.28; Cl12 0.61 -1.00 2.92; Si(s) -0.54 -0.39 -1.83; Ti(s) 1.99 -0.19 -1.11; Ti(s) -0.71 2.17 -1.12; Si(s) 0.26 -2.19 -0.31; Si(s) -2.45 0.16 -0.29; Si(s) 1.60 2.12 0.10"}}, "run_times": ["a search for a fragment's poses with the learned potential PET-MAD (102 atoms): 1,368 s on 16 vCPUs (Intel Xeon).", "a search for a step's saddles with the learned potential PET-MAD (102 atoms): 1,063 s on 16 vCPUs (Intel Xeon).", "rev-vdW-DF2 search for a saddle and its ends in our DFT code, with the learned potential PET-MAD choosing the steps, 2 runs (102 atoms): 550 to 659 s each on 16 vCPUs (AMD EPYC, Intel Xeon).", "rev-vdW-DF2 relaxation of a slab in our DFT code (90 atoms): 52 s on 16 vCPUs (Intel Xeon).", "rev-vdW-DF2 single point on a slab in our DFT code, with a search for lower electronic states, 3 runs (90 to 102 atoms): 31 to 1,204 s each on 16 vCPUs (AMD EPYC, Intel Xeon).", "r²SCAN+rVV10 single point on a slab in our DFT code, with a search for lower electronic states, 2 runs (90 to 102 atoms): 119 to 161 s each on 16 vCPUs (AMD EPYC).", "optB88-vdW single point on a slab in our DFT code, with a search for lower electronic states, 2 runs (90 to 102 atoms): 33 to 212 s each on 16 vCPUs (AMD EPYC, Intel Xeon).", "RPBE single point on a slab in our DFT code, with a search for lower electronic states, 2 runs (90 to 102 atoms): 44 to 81 s each on 16 vCPUs (AMD EPYC, Intel Xeon).", "searches for saddles and their ends with a learned potential, and not DFT (102 atoms): 22 s on one shared H100.", "rev-vdW-DF2 force constants of an adsorbate by finite differences in our DFT code, 2 runs (102 atoms): 1,046 to 1,634 s each on 16 vCPUs (Intel Xeon)."]}